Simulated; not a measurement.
{"formula": "MnCoRuGe", "space_group": "F-43m", "property": "magnetic ground state among collinear orders", "method": {"name": "r²SCAN", "program": "dft", "known_error": "On metals of V to Ni other than oxides and halides in our tests, it told rightly whether a magnet has a net moment or is an antiferromagnet in 82 of 96, made strong magnets' net moments 14% too large on average, and gave moments to 13 of 22 that have no magnetic order. Its competing phases and elements may have used any of our builds. Put on one zero, their energies agreed within 0.13 meV per atom in nine of ten, but about one magnetic run in fifty ended in another state."}, "notes": ["The moments are spins alone, and a site's is that within a sphere whose radius is about 0.4 of its atom's shortest bond.", "r²SCAN puts the magnetic metals Cr, Fe and Co too low in energy beside many of their compounds, so one that has been made can seem unstable, most of all where that element is among its competing phases.", "Plain r²SCAN's moments in the antiferromagnetic metals that we tested were about right where the measured ones are large, but 1 to 2 μB too high where those are about 2 μB or less. Plain r²SCAN also gives moments, small or large, to many metals that have no magnetic order."], "caution": "Some of these results are doubtful; see the notes after them.", "values": {"magnetic_order": "antiferromagnetic", "kind_of_order_is_decided_in_this_method": false, "net_moment_μB_per_formula_unit": 0.0, "site_moments_μB": {"Mn": [3.45, -3.45], "Co": [1.36, -1.36], "Ru": [0.08, -0.08]}, "list_of_orders": [{"order": "parallel spins", "energy_meV_per_magnetic_atom": 0}, {"order": "the ground state's order (spins opposed in 1/4 of the Co–Mn pairs at 2.54 Å, half of the Co–Co pairs at 4.14 Å and 3/4 of the Co–Mn pairs at 4.86 Å)", "energy_meV_per_magnetic_atom": 12.0}, {"order": "spins opposed in 1/4 of the Co–Mn pairs at 2.54 Å, half of the Co–Co pairs at 4.14 Å and 7/12 of the Co–Mn pairs at 4.86 Å", "energy_meV_per_magnetic_atom": 42}]}, "measured": ["Measured on MnGeCoRu (alloy, Fm-3m): saturation moment per atom 1.025 μB (5 K, VSM magnetisation isotherm up to 40 kOe)."], "structure": {"cell": {"a": 5.888}, "sites": [["Mn", "4a", 0, 0, 0], ["Co", "4c", 0.25, 0.25, 0.25], ["Ru", "4d", 0.75, 0.75, 0.75], ["Ge", "4b", 0.5, 0.5, 0.5]], "relaxed_in": "r²SCAN", "starting_structure": "a calculated one from the Open Quantum Materials Database"}, "ground_state": {"method": "r²SCAN", "program": "dft", "energy_above_hull_meV_per_atom": 58}, "notes_on_the_results": {"notes": ["By their coarse meshes of k-points, the list's energies can be several meV off.", "The magnetic order is undecided, since the lowest states are too close to rank with confidence. One of them has a net moment of 4.1 μB per formula unit, and the values are for another. Spins are opposed in 1/4 of the Co–Mn pairs at 2.55 Å.", "This is the lowest state found from eight collinear starts. The list's distances and energies, per Mn or Co atom, are from rougher runs with fewer k-points, on the structure relaxed from parallel spins. With the two compared states relaxed and with the full k-points, this state lies 2.3 meV per Mn or Co atom below parallel spins. The list leaves out further states, from +111 up.", "In its magnetic order, a distortion strains the crystal by up to 0.7% and shifts atoms by up to 0.04 Å, which is averaged out in the structure that is given."]}}